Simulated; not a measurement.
{"title": "SiH₂Cl₂(g) → SiHCl₂* + H*, at the two atoms of one dimer (bare Si and bare Si) on Ge(001)-2×1, with its top layer of Si", "sort": "dissociative adsorption", "process": "epitaxy on Ge from the vapour, or its doping, pretreatment or contamination", "equation": "SiH₂Cl₂(g) → SiHCl₂* + H*", "surface": "Ge(001)-2×1, with its top layer of Si: rows of dimers, eight to a cell. It is clean. The site is the two atoms of one dimer (Si and Si), which are bare. In the equation, * marks a group on the surface.", "molecules": ["dichlorosilane"], "series": [{"series": "dissociative adsorption, as the top layers change (reaction: SiH₂Cl₂(g) → SiHCl₂* + H*; crystal: Ge; face: (001)-2×1; cover of the other sites: none; site: the two atoms of one dimer)", "what_changes": "the top layers", "here": "with its top layer of Si, at the two atoms of one dimer (bare Si and bare Si)"}, {"series": "dissociative adsorption, as the reaction changes (crystal: Ge; face: (001)-2×1; cover of the other sites: none; top layers: with its top layer of Si; at the two atoms of one dimer (bare Si and bare Si))", "what_changes": "the reaction", "here": "SiH₂Cl₂(g) → SiHCl₂* + H*"}], "method": {"slab": "The slab has 7 atomic layers, and was built at the bulk's r²SCAN+rVV10 lattice constants. Its lowest two layers are held, as is the underside's ending of H. The top's reconstruction and cover were chosen, and weren't tested against others. For this record DFT relaxed all but the 64 held atoms of the slab's 144 (Ge₉₆Si₁₆H₃₂), in a periodic cell of 16.00 by 16.00 Å at 90° (2.56 nm²) that is 25 Å high.", "dft": "Plane-wave PAW DFT in our DFT code, with a cutoff of 510 eV (around which the plane waves fade out), the single k-point (0.25, 0.25), Gaussian smearing of 0.02 eV and a dipole correction. Each gas is one molecule in a box, at the same cutoff. Structures were converged on r²SCAN+rVV10's own forces, to 0.03 eV/Å unless a doubt says otherwise, by our optimiser, in which a learned potential only chooses the next point. Each energy is then a single point with a search for lower electronic states, magnetic ones included. The values in HSE06-D3(BJ), rev-vdW-DF2 and RPBE are such single points on r²SCAN+rVV10's structures, and not those methods' own minima or saddles. RPBE has no dispersion term, so can put a state that dispersion binds, as it does a large adsorbed molecule, far too high.", "search": "Paths were searched with the potential PET-MAD (PET-MAD-S 1.6, learned from r²SCAN without spin), with D3(BJ) added. From 2 choices of reacting atoms it relaxed 210 poses with the bonds half made, tried to climb from 28 of them to saddles, and drove the bonds from 20 other starts, and found 13 paths, repeats included. Some of those tries were on this slab with its other bare atoms of group IV capped by H, since the potential can let them catch the fragments. A saddle from there was only a first guess on the bare slab. 3 of the lowest paths were then tried in DFT. The record gives one that runs downhill from the gas if there is one, and otherwise the lowest, preferring those without side reactions. Each saddle has a negative curvature in DFT, and was followed down on both sides. A lower path, or another reaction altogether, may exist. Any barrier between the gas and the path's start wasn't searched for in DFT.", "zero_point_terms": "They are harmonic, from the vibrations of 11 atoms at and around the reacting bonds, with all the others held. Each is for r²SCAN+rVV10's own states, and needn't suit a method whose value is between others.", "warnings": "The optimiser's points go through the program's interface for dynamics, which can warn of a trajectory's energy whenever the search jumps to an unrelated structure. A real change of electronic state at a given structure shows against its single point, and is then listed as a doubt."}, "known_errors": ["This sort of step missed our check against measurements. Against 3 measured activation energies of hydrides' and HCl's sticking on Si(001) and Ge(001), with zero-point terms added and the lowest of our mechanisms for each, r²SCAN+rVV10 was off by 0.33 eV on average (98% of their mean size), and too low in each. On the same structures the error was 0.26 eV (77%) in HSE06-D3(BJ), 0.21 eV (62%) in rev-vdW-DF2, 0.19 eV (57%) in RPBE. An apparent activation energy of sticking is only a rough measure of the saddle's energy from the gas.", "In 94 random steps of this kind, a second search with two to four times the tries found a path more than 0.1 eV lower, or one with no barrier, in 6, where barriers averaged 1.0 eV. Six slower ones hadn't ended, and neither search can find a mechanism that wasn't among its routes.", "On our structures, mostly of non-metals, VASP's single points repeated 133 of r²SCAN+rVV10's barriers to 0.008 eV on average (1% of their mean size), and 159 reaction energies to 0.012 eV (1%). A finer k-mesh moved such values by under 0.01 eV on average (under 1%), and by 0.17 eV at most.", "Energies are electronic ones, extrapolated to no smearing, with no zero-point, thermal or entropy terms and no spin–orbit coupling. They hold for this slab and coverage, and the slab's size wasn't varied for this case."], "reacting_bonds": {"site_and_mechanism": "SiHCl₂ goes to a surface Si atom and H to the other", "bonds_to_form": ["Si145–Si11", "H148–Si12"], "bonds_to_break": ["Si145–H148"]}, "outcome": "One saddle was found on the path.", "values": [{"quantity": "barrier", "definition": "The energy of the saddle less that of the adsorbed complex. The path itself starts 0.05 eV above the latter, and no barrier between those two was calculated. In RPBE, another of the path's saddles or minima gives a larger value, which is the one given.", "eV": {"r²SCAN+rVV10": 0.18, "HSE06-D3(BJ)": 0.24, "rev-vdW-DF2": 0.22, "RPBE": 0.22}, "agreement": "The slab's 3 methods with dispersion span 0.06 eV, or 33% of r²SCAN+rVV10's value.", "zero_point_term_to_add_eV": {"r²SCAN+rVV10": -0.02}}, {"quantity": "saddle's energy from the gas", "definition": "The energy of the saddle less that of the reactants apart. It's negative where the saddle lies below the gas's level.", "eV": {"r²SCAN+rVV10": -0.25, "HSE06-D3(BJ)": -0.38, "rev-vdW-DF2": -0.13, "RPBE": 0.36}, "agreement": "The slab's 3 methods with dispersion agree on the sign, and span 0.25 eV, or 100% of r²SCAN+rVV10's value. RPBE, without dispersion, has the opposite sign to r²SCAN+rVV10.", "zero_point_term_to_add_eV": {"r²SCAN+rVV10": -0.01}}, {"quantity": "reverse barrier", "definition": "The energy of the saddle less that of the path's end.", "eV": {"r²SCAN+rVV10": 2.15, "HSE06-D3(BJ)": 2.11, "rev-vdW-DF2": 1.97, "RPBE": 1.97}, "agreement": "The slab's 3 methods with dispersion span 0.18 eV, or 8% of r²SCAN+rVV10's value.", "zero_point_term_to_add_eV": {"r²SCAN+rVV10": -0.03}}, {"quantity": "largest rise", "definition": "Each method's own largest rise from one state to a later one, between the reactants and the products, among the states that it calculated. In r²SCAN+rVV10 it's from the adsorbed complex to the saddle.", "eV": {"r²SCAN+rVV10": 0.18, "HSE06-D3(BJ)": 0.24, "rev-vdW-DF2": 0.22, "RPBE": 0.39}, "agreement": "The slab's 3 methods with dispersion span 0.06 eV, or 33% of r²SCAN+rVV10's value.", "zero_point_term_to_add_eV": {"r²SCAN+rVV10": -0.02}}, {"quantity": "adsorption energy", "definition": "The energy of the adsorbed complex less that of the reactants apart. It's negative where the gas binds, before it reacts. Only places near the reacting sites were searched.", "eV": {"r²SCAN+rVV10": -0.43, "HSE06-D3(BJ)": -0.63, "rev-vdW-DF2": -0.35, "RPBE": 0.39}, "agreement": "The slab's 3 methods with dispersion agree on the sign, and span 0.28 eV, or 65% of r²SCAN+rVV10's value. RPBE, without dispersion, has the opposite sign to r²SCAN+rVV10.", "zero_point_term_to_add_eV": {"r²SCAN+rVV10": 0.0}}, {"quantity": "reaction energy", "definition": "The energy of the path's end less that of the reactants apart. It's negative where the step releases energy. The product is the minimum in which this path ends, and may not be the lowest.", "eV": {"r²SCAN+rVV10": -2.4, "HSE06-D3(BJ)": -2.49, "rev-vdW-DF2": -2.1, "RPBE": -1.6}, "agreement": "The slab's 3 methods with dispersion agree on the sign, and span 0.39 eV, or 16% of r²SCAN+rVV10's value. RPBE, without dispersion, has the same sign as r²SCAN+rVV10.", "zero_point_term_to_add_eV": {"r²SCAN+rVV10": 0.02}}, {"quantity": "reaction energy to the lowest product found", "definition": "The same equation's energy, to the lowest product of a separate search over sites and conformers, which a learned potential proposed and DFT relaxed. No path to that product was calculated. This case's series take this value. Its route or site, before it relaxed: SiHCl₂ goes to a surface Si atom and H to the other. In it Si11 is bonded to Si145, Si12, Ge27 and Ge23; Si12 is bonded to H148, Si11, Ge24 and Ge28; Si145 is bonded to H149, Cl147, Cl146 and Si11; H148 is bonded to Si12. It's the lower of the two in r²SCAN+rVV10, but in RPBE the product of the plain reaction energy lies lower.", "eV": {"r²SCAN+rVV10": -2.47, "HSE06-D3(BJ)": -2.59, "rev-vdW-DF2": -2.17, "RPBE": -1.56}, "agreement": "The slab's 3 methods with dispersion agree on the sign, and span 0.42 eV, or 17% of r²SCAN+rVV10's value. RPBE, without dispersion, has the same sign as r²SCAN+rVV10."}], "rate_constants": {"about": "log₁₀ of rates in s⁻¹ over one saddle at one site, by harmonic transition-state theory. Each takes its method's energies, and r²SCAN+rVV10's quantum vibrations of the atoms that the zero-point terms cover, with those under 50 cm⁻¹ raised to that. The spread is that of the methods with dispersion. It isn't the whole error, since tunnelling, other paths, anharmonic motion and the other atoms' entropy are left out. None is given where a barrier is too low for the theory, or from a molecule that the method binds by under 3kT. They haven't been checked against measurements, and aren't rates of growth or etching.", "tables": [{"of": "From the gas over the saddle. It's for a free site and an ideal gas at 1 Torr, and holds while adsorbed molecules mostly desorb again. None is given where they would mostly fill the site.", "rates": [{"celsius": 300, "log10_per_second": {"r²SCAN+rVV10": 2.9, "HSE06-D3(BJ)": 4.0, "rev-vdW-DF2": 1.8, "RPBE": -2.5}, "spread_in_decades": 2.2}, {"celsius": 400, "log10_per_second": {"r²SCAN+rVV10": 2.6, "HSE06-D3(BJ)": 3.6, "rev-vdW-DF2": 1.7, "RPBE": -2.0}, "spread_in_decades": 1.9}, {"celsius": 500, "log10_per_second": {"r²SCAN+rVV10": 2.5, "HSE06-D3(BJ)": 3.3, "rev-vdW-DF2": 1.7, "RPBE": -1.5}, "spread_in_decades": 1.6}]}, {"of": "From the adsorbed complex over the saddle. The molecule can desorb instead, so this doesn't rank gases by how readily they react. In RPBE another saddle or minimum gives a larger rise, so there the step is probably slower.", "rates": [{"celsius": 300, "log10_per_second": {"r²SCAN+rVV10": 10.7, "HSE06-D3(BJ)": 10.1, "rev-vdW-DF2": 10.3, "RPBE": null}, "spread_in_decades": 0.6}, {"celsius": 400, "log10_per_second": {"r²SCAN+rVV10": 10.9, "HSE06-D3(BJ)": 10.4, "rev-vdW-DF2": 10.6, "RPBE": null}, "spread_in_decades": 0.5}, {"celsius": 500, "log10_per_second": {"r²SCAN+rVV10": 11.1, "HSE06-D3(BJ)": 10.7, "rev-vdW-DF2": 10.8, "RPBE": null}, "spread_in_decades": 0.4}]}, {"of": "Backwards from the path's end over the saddle.", "rates": [{"celsius": 300, "log10_per_second": {"r²SCAN+rVV10": -5.7, "HSE06-D3(BJ)": -5.4, "rev-vdW-DF2": -4.1, "RPBE": -4.1}, "spread_in_decades": 1.6}, {"celsius": 400, "log10_per_second": {"r²SCAN+rVV10": -2.9, "HSE06-D3(BJ)": -2.7, "rev-vdW-DF2": -1.6, "RPBE": -1.6}, "spread_in_decades": 1.3}, {"celsius": 500, "log10_per_second": {"r²SCAN+rVV10": -0.9, "HSE06-D3(BJ)": -0.7, "rev-vdW-DF2": 0.3, "RPBE": 0.3}, "spread_in_decades": 1.2}]}]}, "notes": ["HSE06-D3(BJ)'s values are less sure, since the program warned of the path's start and the adsorbed complex (dispersion reference change)."], "states": {"about": "All of these are r²SCAN+rVV10's, unless a key names another method. An atom's number is its place in the cell, and a bonded neighbour is any atom within about 1.3 times the sum of the covalent radii, which at a saddle can be a mere contact. Energies count from the surface before the step, with any arriving gas far away. An imaginary wavenumber is from DFT's curvature along a direction that the optimiser's model gave, so its size is a lower limit. Stiff vibrations are the harmonic ones above 1300 cm⁻¹, of the atoms around the reacting bonds alone. Bader's charges are left out where their basins were doubtful, and on a slab with covalent bonds between like atoms, where their signs can mislead. Löwdin's are on another scale, and are too positive by the electrons that their orbitals miss, as their mean shows. A slab's gap and edges are those of the whole thin slab at its k-points, surface states and underside included, so they aren't the material's own. Those points omit Γ, so they can overstate even the slab's gap, and serve only to compare states. Where a molecule has no bound empty level, its LUMO is a state of its box. The dipole is the whole cell's, and is positive where its positive end is on top.", "in_order": [{"state": "the surface before the step", "is": "a minimum", "bonded_neighbours_Å": {"Si11": "Si12 2.34, Ge27 2.45, Ge23 2.45", "Si12": "Si11 2.34, Ge24 2.40, Ge28 2.40"}, "loewdin_charges_e": {"Si11": -0.07, "Si12": 0.25, "mean of all atoms": 0.03}, "gap_eV": {"r²SCAN+rVV10": 0.48, "HSE06-D3(BJ)": 0.82}, "band_edges_from_the_vacuum_eV": {"r²SCAN+rVV10": {"highest_filled": -5.23, "lowest_empty": -4.75}, "HSE06-D3(BJ)": {"highest_filled": -5.36, "lowest_empty": -4.54}}, "dipole_e_Å": -0.45}, {"state": "the arriving gas", "is": "a molecule of SiH₂Cl₂", "lengths_Å": {"Si145–H148": 1.47}, "stiff_vibrations_per_cm": [2268, 2280], "bonded_neighbours_Å": {"Si145": "H148 1.47, H149 1.47, Cl146 2.04, Cl147 2.04", "H148": "Si145 1.47"}, "loewdin_charges_e": {"Si145": 0.97, "H148": -0.08, "mean of all atoms": 0.07}, "homo_lumo_gap_eV": {"r²SCAN+rVV10": 7.38, "HSE06-D3(BJ)": 8.03}}, {"state": "the adsorbed complex", "is": "a minimum off the path, the lowest that was found with the gas whole, which may lie at another site", "energy_eV": -0.43, "lengths_Å": {"Si145–H148": 1.47, "H149–Si7": 1.86, "Si145–Si7": 2.98}, "stiff_vibrations_per_cm": [1790, 2294], "bonded_neighbours_Å": {"Si7": "H149 1.86, Si8 2.40, Ge23 2.43, Ge19 2.43", "Si145": "H148 1.47, H149 1.55, Cl147 2.02, Cl146 2.02", "H148": "Si145 1.47", "H149": "Si145 1.55, Si7 1.86"}, "loewdin_charges_e": {"Si7": 0.26, "Si145": 0.97, "H148": -0.1, "H149": -0.08, "mean of all atoms": 0.03}, "gap_eV": {"r²SCAN+rVV10": 0.49, "HSE06-D3(BJ)": 0.84}, "dipole_e_Å": -0.31, "other_bonds_since_the_reactants": "Si7–H149 formed"}, {"state": "the path's start", "is": "a minimum", "energy_eV": -0.38, "lengths_Å": {"Si145–Si11": 3.74, "H148–Si12": 1.82, "Si145–H148": 1.54}, "stiff_vibrations_per_cm": [1849, 2306], "bonded_neighbours_Å": {"Si11": "Si12 2.40, Ge27 2.47, Ge23 2.47", "Si12": "H148 1.82, Si11 2.40, Ge28 2.42, Ge24 2.42", "Si145": "H149 1.47, H148 1.54, Cl147 2.02, Cl146 2.02", "H148": "Si145 1.54, Si12 1.82"}, "loewdin_charges_e": {"Si11": -0.12, "Si12": 0.26, "Si145": 1.0, "H148": -0.1, "mean of all atoms": 0.03}, "gap_eV": {"r²SCAN+rVV10": 0.5, "HSE06-D3(BJ)": 0.85}, "dipole_e_Å": -0.19}, {"state": "the saddle", "is": "a saddle", "energy_eV": -0.25, "lengths_Å": {"Si145–Si11": 2.9, "H148–Si12": 1.67, "Si145–H148": 1.61}, "angles_deg": {"H148–Si145–Si11": 79, "Si145–H148–Si12": 120}, "imaginary_wavenumber_per_cm": 87, "stiff_vibrations_per_cm": [1609, 2276], "bonded_neighbours_Å": {"Si11": "Si12 2.39, Si145 2.90, Ge23 2.45, Ge27 2.45", "Si12": "H148 1.67, Si11 2.39, Si145 2.84, Ge24 2.43, Ge28 2.43", "Si145": "H149 1.47, H148 1.61, Cl147 2.03, Cl146 2.07, Si12 2.84, Si11 2.90", "H148": "Si145 1.61, Si12 1.67"}, "loewdin_charges_e": {"Si11": -0.12, "Si12": 0.26, "Si145": 0.95, "H148": -0.06, "mean of all atoms": 0.03}, "gap_eV": {"r²SCAN+rVV10": 0.52, "HSE06-D3(BJ)": 0.86}, "dipole_e_Å": -0.43}, {"state": "the path's end", "is": "a minimum", "energy_eV": -2.4, "lengths_Å": {"Si145–Si11": 2.32, "H148–Si12": 1.49, "Si145–H148": 3.77}, "stiff_vibrations_per_cm": [2165, 2215], "bonded_neighbours_Å": {"Si11": "Si145 2.32, Si12 2.40, Ge23 2.42, Ge27 2.42", "Si12": "H148 1.49, Si11 2.40, Ge28 2.43, Ge24 2.43", "Si145": "H149 1.48, Cl146 2.05, Cl147 2.05, Si11 2.32", "H148": "Si12 1.49"}, "loewdin_charges_e": {"Si11": 0.05, "Si12": 0.2, "Si145": 0.81, "H148": -0.03, "mean of all atoms": 0.03}, "gap_eV": {"r²SCAN+rVV10": 0.51, "HSE06-D3(BJ)": 0.85}, "dipole_e_Å": -0.54}]}, "structures": {"about": "Positions in Å of the reacting groups and the atoms that hold them, with the vacuum along +z. The slab is periodic in its plane, so two bonded atoms may be printed a cell apart. The minima and saddles are r²SCAN+rVV10's.", "the path's start": "Si11 8.71 8.00 15.64; Si12 11.00 8.00 14.94; Ge23 8.14 6.12 14.14; Ge24 11.86 5.91 14.10; Ge27 8.14 9.88 14.15; Ge28 11.86 10.10 14.10; Si145 11.60 7.55 17.97; Cl146 13.42 6.87 18.55; Cl147 11.01 9.17 19.02; H148 11.86 8.06 16.54; H149 10.60 6.48 17.97", "the saddle": "Si11 8.72 8.00 15.53; Si12 11.05 8.00 14.98; Ge23 8.13 6.09 14.12; Ge24 11.86 5.89 14.09; Ge27 8.13 9.92 14.13; Ge28 11.86 10.12 14.11; Si145 10.55 7.79 17.77; Cl146 12.18 7.41 19.00; Cl147 9.84 9.58 18.41; H148 11.59 7.97 16.55; H149 9.76 6.56 17.90", "the path's end": "Si11 8.86 8.00 15.25; Si12 11.26 8.00 15.28; Ge23 8.13 6.02 14.06; Ge24 11.86 5.95 14.13; Ge27 8.13 9.98 14.06; Ge28 11.86 10.05 14.13; Si145 7.99 8.00 17.40; Cl146 8.66 6.33 18.39; Cl147 8.63 9.69 18.38; H148 11.69 8.00 16.71; H149 6.51 7.99 17.47"}, "run_times": ["relaxations with the learned potential PET-MAD and D3(BJ) (144 atoms): 96 s on 8 vCPUs (AMD EPYC).", "r²SCAN+rVV10 relaxation in our DFT code, with the learned potential PET-MAD choosing the steps, 12 runs (144 to 149 atoms): 125 to 518 s each on 16 vCPUs (AMD EPYC, Intel Xeon).", "r²SCAN+rVV10 single point in our DFT code, with a search for lower electronic states, 15 runs (144 to 149 atoms): 340 to 784 s each on 16 vCPUs (AMD EPYC, AMD EPYC 9755, Intel Xeon).", "search for the step's paths with the learned potential PET-MAD and D3(BJ), 2 runs (149 to 163 atoms): 2,411 to 3,738 s each on 16 vCPUs (AMD EPYC, Intel Xeon).", "r²SCAN+rVV10 relaxation of a molecule in our DFT code, with the learned potential PET-MAD choosing the steps (5 atoms): 17 s on 8 vCPUs (AMD EPYC).", "r²SCAN+rVV10 single point of a molecule in our DFT code, with a search for lower electronic states (5 atoms): 21 s on 8 vCPUs (AMD EPYC).", "r²SCAN+rVV10 search for saddles and their ends in our DFT code, with the learned potential PET-MAD choosing the steps (149 atoms): 3,270 s on 16 vCPUs (Intel Xeon).", "search for the lowest product with the learned potential PET-MAD and D3(BJ) (149 atoms): 445 s on 16 vCPUs (AMD EPYC).", "rev-vdW-DF2 single point in our DFT code, with a search for lower electronic states, 2 runs (144 to 149 atoms): 241 to 378 s each on 16 vCPUs (AMD EPYC, AMD EPYC 9755).", "RPBE single point in our DFT code, with a search for lower electronic states, 2 runs (144 to 149 atoms): 231 to 291 s each on 16 vCPUs (AMD EPYC, AMD EPYC 9755).", "HSE06-D3(BJ) single point in our DFT code, with a search for lower electronic states (149 atoms): 37 s on one H100.", "rev-vdW-DF2 single point of a molecule in our DFT code, with a search for lower electronic states (5 atoms): 11 s on 8 vCPUs (AMD EPYC).", "RPBE single point of a molecule in our DFT code, with a search for lower electronic states (5 atoms): 7 s on 8 vCPUs (AMD EPYC).", "HSE06-D3(BJ) single point of a molecule in our DFT code, with a search for lower electronic states (5 atoms): 16 s on 8 vCPUs (AMD EPYC).", "HSE06-D3(BJ) single point in our DFT code, with a search for lower electronic states (144 atoms): 31 s on one H200.", "rev-vdW-DF2 single points on 4 structures in our DFT code, with a search for lower electronic states (149 atoms): 580 s on 16 vCPUs (AMD EPYC).", "RPBE single points on 4 structures in our DFT code, with a search for lower electronic states (149 atoms): 518 s on 16 vCPUs (AMD EPYC).", "HSE06-D3(BJ) single points on 4 structures in our DFT code, with a search for lower electronic states (149 atoms): 152 s on one H100.", "r²SCAN+rVV10 force constants by finite differences in our DFT code, 5 runs (144 to 149 atoms): 947 to 2,462 s each on 16 vCPUs (AMD EPYC).", "r²SCAN+rVV10 force constants by finite differences in our DFT code (5 atoms): 58 s on 8 vCPUs (AMD EPYC)."]}